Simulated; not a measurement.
{"film": "amorphous Ga₂O₃", "defect": "none", "method": "Plane-wave PAW DFT in VASP 6.6.1, with the potentials In_d, Ga_d_GW, Zn, O and H, at 450 eV, in a periodic amorphous cell of about 72 metal atoms, made self-consistent at the one k-point (¼, ¼, ¼). Each run begins with a rough one in PBEsol, which in a charged cell gives a BRMIX warning, as it starts from neutral atoms. Every run is a single point at a structure that r²SCAN relaxed in our DFT code, in a cell that a learned potential had quenched. The O K edge is the absorption of X-rays by one O's 1s electron, in the dipole approximation, as the mean of three polarisations. The cell is made self-consistent, without spin, with a whole 1s electron or half of one taken from that O and from the cell, in the meta-GGA r²SCAN or LAK. With that density held, the empty levels are found at four special k-points. A line's energy is its level, plus the cost in total energy of the whole hole in the same functional, plus one constant for each method, which puts crystalline ZnO's highest peak at 537.6 eV, the median of seven published spectra, which span 1.1 eV. Lines are Gaussians, 1 eV wide at half height, and there are no vibrations or excitations of a second electron. Everything is for 528 to 548 eV. The edge is where the cross-section first reaches 0.25 Mb, the mean energy is weighted by it, and a peak is a maximum that stands out by 3% of the highest. An initial-state shift is the depth of r²SCAN's 1s level with no hole, less the mean in the perfect cell. The O were drawn at random. In, Ga and Zn count as bonded to O within 2.65, 2.35 and 2.5 Å, and to H within 2.45, 2.2 and 2.25, and H to O within 1.3.", "film's_making": "The film is modelled by 8 cubic, periodic and stoichiometric cells of 180 atoms, with no surface and no hydrogen of their own. A learned potential cooled each from a melt, at 10 K/ps from 1,900 to 700 K, at no pressure. r²SCAN relaxed the cells to zero pressure, though a cube keeps a shear stress of about 1 GPa, and aged them: it put a vacancy (neutral, and +2) or a proton at each O, or a hydride beside each metal atom, relaxed, undid that and relaxed again, and kept any form that was over 0.04 eV lower with no O–O or metal–metal bond. A wider search can still find lower ones. A sputtered or ALD film isn't made so, and its structure may differ.", "known_errors": "At three sites in r²SCAN with a whole hole, a 3×3×3 mesh in place of the four k-points changed the cross-section by 1% on average, and moved the edge and peaks by at most 0.1 eV, though a faint peak can come or go. No larger cell was tried, and no second code has repeated a spectrum.", "lab_check": "Six measured peaks of crystalline β-Ga₂O₃, In₂O₃ and Mg(OH)₂ were compared with our nearest ones. On the scale that we had fixed beforehand, from the highest peaks of ZnO and MgO, r²SCAN's with a whole hole were 1.0 eV off on average, or 30% of the peaks' spacing, which misses our bar of 15%. That matched different peaks of MgO, so after seeing the spectra we set the scale here on ZnO alone. On it the miss is 0.5 eV (15%) with a whole hole in either functional, which is no fresh test. Half a hole does as well on the oxides, but gives no separate first peak in the hydroxide. The heights weren't checked, and we found no measured spectrum of a film like these or of a defect.", "series": "O K edges: perfect cells of amorphous Ga₂O₃", "cell": {"name": "cell 3", "atoms": "Ga72 O108", "side_Å": 12.74, "film's_density_g/cm³": 5.26}, "atoms": [{"O": "atom 140", "neighbours_(and_how_many_O_each_metal_has)": "Ga at 1.84 Å (4 O), Ga at 1.89 Å (4 O), Ga at 2.01 Å (6 O)", "initial-state_shift_in_r²SCAN_eV": -0.54, "cross-section_in_Mb_at_every_0.5_eV_from_528_eV": {"r²SCAN, whole hole": "0.00 0.00 0.00 0.00 0.00 0.00 0.01 0.02 0.07 0.17 0.37 0.62 0.84 1.02 1.06 0.88 0.78 0.88 0.95 0.86 0.86 0.91 0.89 0.79 0.69 0.63 0.58 0.52 0.52 0.51 0.44 0.36 0.31 0.33 0.37 0.36 0.34 0.31 0.31 0.32 0.34"}, "peaks_in_eV_(and_Mb)": {"r²SCAN, whole hole": "534.8 (1.08), 536.9 (0.95), 538.7 (0.91), 545.2 (0.37)", "r²SCAN, half a hole": "535.1 (0.94), 536.8 (1.08), 539.1 (1.10), 544.8 (0.46)", "LAK, whole hole": "534.8 (1.06), 536.8 (0.93), 538.6 (0.85), 545.2 (0.36)"}, "edge_eV": {"r²SCAN, whole hole": 532.73, "r²SCAN, half a hole": 532.8, "LAK, whole hole": 532.71}, "mean_energy_eV": {"r²SCAN, whole hole": 538.9, "r²SCAN, half a hole": 539.43, "LAK, whole hole": 538.89}}, {"O": "atom 91", "neighbours_(and_how_many_O_each_metal_has)": "Ga at 1.82 Å (4 O), Ga at 1.83 Å (4 O), Ga at 1.85 Å (4 O)", "initial-state_shift_in_r²SCAN_eV": 0.23, "cross-section_in_Mb_at_every_0.5_eV_from_528_eV": {"r²SCAN, whole hole": "0.00 0.00 0.00 0.00 0.00 0.00 0.00 0.00 0.00 0.01 0.04 0.13 0.35 0.67 0.91 0.95 0.94 1.09 1.15 1.13 1.28 1.42 1.39 1.06 0.75 0.61 0.50 0.44 0.39 0.33 0.32 0.32 0.32 0.32 0.28 0.26 0.27 0.31 0.33 0.33 0.33"}, "peaks_in_eV_(and_Mb)": {"r²SCAN, whole hole": "538.7 (1.44)", "r²SCAN, half a hole": "539.1 (1.79)", "LAK, whole hole": "536.7 (1.13), 538.7 (1.36)"}, "edge_eV": {"r²SCAN, whole hole": 533.82, "r²SCAN, half a hole": 533.96, "LAK, whole hole": 533.77}, "mean_energy_eV": {"r²SCAN, whole hole": 539.17, "r²SCAN, half a hole": 539.81, "LAK, whole hole": 539.13}}, {"O": "atom 84", "neighbours_(and_how_many_O_each_metal_has)": "Ga at 1.81 Å (5 O), Ga at 1.90 Å (6 O), Ga at 2.23 Å (5 O)", "initial-state_shift_in_r²SCAN_eV": -0.97, "cross-section_in_Mb_at_every_0.5_eV_from_528_eV": {"r²SCAN, whole hole": "0.00 0.00 0.00 0.00 0.00 0.01 0.04 0.08 0.17 0.36 0.66 0.96 1.04 0.86 0.66 0.62 0.62 0.62 0.73 0.80 0.72 0.72 0.83 0.95 0.96 0.82 0.66 0.60 0.62 0.59 0.48 0.37 0.33 0.29 0.26 0.29 0.32 0.33 0.33 0.34 0.34"}, "peaks_in_eV_(and_Mb)": {"r²SCAN, whole hole": "533.9 (1.05), 537.4 (0.80), 539.7 (0.97)", "r²SCAN, half a hole": "534.0 (0.90), 537.1 (0.81), 540.0 (1.12), 542.2 (0.94)", "LAK, whole hole": "533.9 (0.99), 537.3 (0.77), 539.8 (0.93)"}, "edge_eV": {"r²SCAN, whole hole": 532.25, "r²SCAN, half a hole": 532.26, "LAK, whole hole": 532.23}, "mean_energy_eV": {"r²SCAN, whole hole": 538.83, "r²SCAN, half a hole": 539.29, "LAK, whole hole": 538.85}}, {"O": "atom 179", "neighbours_(and_how_many_O_each_metal_has)": "Ga at 1.83 Å (4 O), Ga at 1.91 Å (5 O), Ga at 1.94 Å (5 O)", "initial-state_shift_in_r²SCAN_eV": -0.19, "cross-section_in_Mb_at_every_0.5_eV_from_528_eV": {"r²SCAN, whole hole": "0.00 0.00 0.00 0.00 0.00 0.00 0.00 0.01 0.05 0.17 0.46 0.87 1.24 1.28 0.91 0.61 0.52 0.54 0.61 0.69 0.72 0.72 0.69 0.67 0.65 0.66 0.69 0.79 0.85 0.77 0.63 0.53 0.45 0.36 0.33 0.33 0.34 0.31 0.30 0.31 0.31"}, "peaks_in_eV_(and_Mb)": {"r²SCAN, whole hole": "534.3 (1.33), 538.3 (0.72), 541.9 (0.85)", "r²SCAN, half a hole": "534.5 (1.30), 538.7 (0.78), 542.1 (1.10)", "LAK, whole hole": "534.2 (1.31), 538.3 (0.69), 542.1 (0.84)"}, "edge_eV": {"r²SCAN, whole hole": 532.67, "r²SCAN, half a hole": 532.72, "LAK, whole hole": 532.63}, "mean_energy_eV": {"r²SCAN, whole hole": 539.11, "r²SCAN, half a hole": 539.57, "LAK, whole hole": 539.07}}, {"O": "atom 100", "neighbours_(and_how_many_O_each_metal_has)": "Ga at 1.86 Å (5 O), Ga at 1.89 Å (4 O), Ga at 1.89 Å (4 O)", "initial-state_shift_in_r²SCAN_eV": 0.4, "cross-section_in_Mb_at_every_0.5_eV_from_528_eV": {"r²SCAN, whole hole": "0.00 0.00 0.00 0.00 0.00 0.00 0.00 0.00 0.00 0.03 0.11 0.32 0.65 1.03 1.18 1.06 0.90 0.83 1.03 1.42 1.50 1.10 0.73 0.61 0.58 0.54 0.47 0.46 0.50 0.47 0.42 0.38 0.36 0.34 0.30 0.26 0.24 0.25 0.27 0.27 0.26"}, "peaks_in_eV_(and_Mb)": {"r²SCAN, whole hole": "534.9 (1.18), 537.8 (1.54)", "r²SCAN, half a hole": "535.5 (0.92), 538.1 (1.83)", "LAK, whole hole": "534.9 (1.16), 537.7 (1.51)"}, "edge_eV": {"r²SCAN, whole hole": 533.37, "r²SCAN, half a hole": 533.5, "LAK, whole hole": 533.35}, "mean_energy_eV": {"r²SCAN, whole hole": 538.83, "r²SCAN, half a hole": 539.41, "LAK, whole hole": 538.82}}, {"O": "atom 139", "neighbours_(and_how_many_O_each_metal_has)": "Ga at 1.82 Å (4 O), Ga at 1.90 Å (5 O), Ga at 1.97 Å (5 O)", "initial-state_shift_in_r²SCAN_eV": -0.26, "cross-section_in_Mb_at_every_0.5_eV_from_528_eV": {"r²SCAN, whole hole": "0.00 0.00 0.00 0.00 0.00 0.00 0.00 0.02 0.06 0.18 0.41 0.71 0.90 0.99 1.04 0.86 0.67 0.67 0.72 0.77 0.84 0.90 0.83 0.76 0.71 0.67 0.76 0.82 0.72 0.54 0.46 0.42 0.35 0.28 0.25 0.26 0.28 0.29 0.28 0.28 0.30"}, "peaks_in_eV_(and_Mb)": {"r²SCAN, whole hole": "534.9 (1.05), 538.5 (0.90), 541.5 (0.82)", "r²SCAN, half a hole": "534.8 (1.03), 538.4 (0.98), 541.4 (1.08)", "LAK, whole hole": "534.9 (1.07), 538.4 (0.87), 541.5 (0.78)"}, "edge_eV": {"r²SCAN, whole hole": 532.68, "r²SCAN, half a hole": 532.81, "LAK, whole hole": 532.61}, "mean_energy_eV": {"r²SCAN, whole hole": 538.91, "r²SCAN, half a hole": 539.43, "LAK, whole hole": 538.87}}, {"O": "atom 166", "neighbours_(and_how_many_O_each_metal_has)": "Ga at 1.84 Å (5 O), Ga at 1.86 Å (4 O), Ga at 1.97 Å (6 O)", "initial-state_shift_in_r²SCAN_eV": -0.66, "cross-section_in_Mb_at_every_0.5_eV_from_528_eV": {"r²SCAN, whole hole": "0.00 0.00 0.00 0.00 0.00 0.00 0.01 0.03 0.09 0.21 0.40 0.62 0.87 1.16 1.20 1.01 0.86 0.68 0.60 0.61 0.51 0.43 0.53 0.83 1.01 0.91 0.73 0.58 0.46 0.43 0.42 0.37 0.34 0.34 0.35 0.37 0.40 0.41 0.42 0.43 0.44"}, "peaks_in_eV_(and_Mb)": {"r²SCAN, whole hole": "534.8 (1.22), 540.0 (1.01)", "r²SCAN, half a hole": "535.2 (1.19), 540.4 (1.11)", "LAK, whole hole": "534.8 (1.27), 540.0 (0.95)"}, "edge_eV": {"r²SCAN, whole hole": 532.63, "r²SCAN, half a hole": 532.73, "LAK, whole hole": 532.59}, "mean_energy_eV": {"r²SCAN, whole hole": 539.09, "r²SCAN, half a hole": 539.5, "LAK, whole hole": 539.05}}, {"O": "atom 86", "neighbours_(and_how_many_O_each_metal_has)": "Ga at 1.85 Å (5 O), Ga at 1.87 Å (4 O), Ga at 1.92 Å (5 O)", "initial-state_shift_in_r²SCAN_eV": -0.17, "cross-section_in_Mb_at_every_0.5_eV_from_528_eV": {"r²SCAN, whole hole": "0.00 0.00 0.00 0.00 0.00 0.00 0.00 0.03 0.09 0.19 0.39 0.74 1.18 1.37 1.14 0.84 0.71 0.68 0.71 0.68 0.59 0.57 0.61 0.59 0.55 0.56 0.62 0.64 0.59 0.56 0.56 0.52 0.44 0.40 0.38 0.34 0.33 0.35 0.38 0.40 0.42"}, "peaks_in_eV_(and_Mb)": {"r²SCAN, whole hole": "534.4 (1.37), 539.1 (0.61), 541.3 (0.65)", "r²SCAN, half a hole": "534.9 (1.13), 538.8 (0.82), 541.1 (0.75), 543.1 (0.71)", "LAK, whole hole": "534.4 (1.33), 537.1 (0.71), 539.1 (0.59), 541.4 (0.62)"}, "edge_eV": {"r²SCAN, whole hole": 532.68, "r²SCAN, half a hole": 532.75, "LAK, whole hole": 532.68}, "mean_energy_eV": {"r²SCAN, whole hole": 539.0, "r²SCAN, half a hole": 539.39, "LAK, whole hole": 538.96}}], "mean_spectrum_of_those_atoms": {"cross-section_in_Mb_at_every_0.5_eV_from_528_eV": {"r²SCAN, whole hole": "0.00 0.00 0.00 0.00 0.00 0.00 0.01 0.03 0.07 0.16 0.35 0.62 0.88 1.05 1.01 0.86 0.75 0.75 0.81 0.87 0.87 0.84 0.81 0.78 0.74 0.68 0.63 0.61 0.58 0.53 0.47 0.41 0.36 0.33 0.32 0.31 0.31 0.32 0.33 0.34 0.34", "r²SCAN, half a hole": "0.00 0.00 0.00 0.00 0.00 0.00 0.01 0.04 0.08 0.16 0.29 0.46 0.67 0.88 0.95 0.90 0.83 0.81 0.84 0.89 0.94 0.99 1.02 0.99 0.96 0.90 0.85 0.82 0.78 0.72 0.64 0.55 0.48 0.43 0.40 0.39 0.38 0.38 0.38 0.39 0.39", "LAK, whole hole": "0.00 0.00 0.00 0.00 0.00 0.00 0.01 0.03 0.08 0.17 0.36 0.61 0.87 1.04 1.01 0.84 0.74 0.74 0.80 0.85 0.83 0.80 0.76 0.73 0.70 0.64 0.60 0.58 0.57 0.52 0.47 0.41 0.36 0.33 0.31 0.30 0.31 0.31 0.32 0.33 0.33"}, "peaks_in_eV_(and_Mb)": {"r²SCAN, whole hole": "534.6 (1.06), 537.7 (0.88)", "r²SCAN, half a hole": "534.9 (0.95), 539.0 (1.02)", "LAK, whole hole": "534.7 (1.05), 537.6 (0.85)"}, "edge_eV": {"r²SCAN, whole hole": 532.76, "r²SCAN, half a hole": 532.86, "LAK, whole hole": 532.74}, "mean_energy_eV": {"r²SCAN, whole hole": 538.98, "r²SCAN, half a hole": 539.48, "LAK, whole hole": 538.96}}, "run_times": ["r²SCAN ground state, with core levels and field gradients, in VASP (180 atoms): 475 s on 16 vCPUs (Intel Xeon).", "r²SCAN single point with a core hole, and its absorption at that density, in VASP, 8 runs (180 atoms): 1,821 to 3,209 s each on 16 vCPUs (AMD EPYC, Intel Xeon).", "r²SCAN single point with half a core hole, and its absorption at that density, in VASP, 8 runs (180 atoms): 1,461 to 2,161 s each on 16 vCPUs (AMD EPYC, Intel Xeon).", "LAK single point with a core hole, and its absorption at that density, in VASP, 8 runs (180 atoms): 1,737 to 2,612 s each on 16 vCPUs (AMD EPYC, Intel Xeon).", "LAK ground state, with core levels and field gradients, in VASP (180 atoms): 823 s on 16 vCPUs (Intel Xeon)."]}